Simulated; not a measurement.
{"step": "MoCl5* → MoCl4* + Cl*", "face": "Mo₃Si(110)", "about": "Part of a network of reactions for the thermal atomic layer deposition of Mo3Si on itself. The slab was cut from the crystal at rev-vdW-DF2's lattice (a = 4.891 Å), and is 6.7 Å thick, with its lowest 44% of atoms held and Si outermost. In rev-vdW-DF2 it had the lowest surface energy of 15 endings of 5 low-index faces that aren't polar, each in its smallest cell, at chemical potentials midway between those of the film's equilibria with its two neighbouring solids. In rev-vdW-DF2's tests of this slab with Cl, CO and an adatom, a finer k-mesh than the energies' moved an energy of adsorption by up to 0.008 eV (0.5%), a wider cell (where the site was the same) by 0.005 eV (0.3%), and more held layers by 0.05 eV (3.1%), where the percentages are of those energies' mean size.", "method": "Plane-wave PAW DFT in our DFT code. rev-vdW-DF2 made the structures and vibrations, from starts that learned potentials proposed, and r²SCAN+rVV10, optB88-vdW and RPBE are single points on those structures. optB88-vdW is close kin to rev-vdW-DF2, so their agreement shows little, and RPBE has no dispersion, so it binds large fragments too weakly. A star marks what is adsorbed. Each fragment is alone in its cell on a clean face, where a film that grows is crowded and rough. Energies are electronic, with no zero-point energy unless they say so. The slab is Mo48Si24, with its lowest 32 atoms held, in a cell of 1.35 nm² by 25 Å, with a dipole correction. Its k-mesh is 2×2 shifted for structures and 3×3 shifted for energies, which are extrapolated from a Gaussian smearing of 0.2 eV. Each energy had a search for lower electronic states. rev-vdW-DF2's also tested for a magnet, and the other methods have spin only where it found one. Wavenumbers are with the slab held still, so by the reduced mass the stretch of a bond to one of its atoms is too low, by up to about half where that atom is much the lighter. Reactants and products are each at their lowest found, and apart, from runs that aren't among those timed here. For a metal complex that any cycle doses, a whole silane, H2, O2, O3 and N2O, that is only among the forms in which it lands from the gas. Free molecules and solids were relaxed in rev-vdW-DF2 too, in cells and meshes of their own, and each method has one cutoff for them and the slab. Atoms count as bonded within 1.22 times the sum of their covalent radii plus 0.1 Å, and hollows of different stacking aren't told apart.", "search": "The learned potential PET-MAD began 18 scans and 40 guesses with the bonds half made, and refined the lowest, which it also tried at 24 other places. Another learned potential climbed from 32 copies of the lowest tops. DFT tried 4 of the lowest paths, and a lower one may exist. Moves between sites and conformers are taken to be faster than the step. One calculator jumped between all these structures, which is the likely cause of any warning on its trajectory's energy.", "known_errors": ["Against 15 barriers of small molecules on Ru, Rh, Ir and NiAl, derived from measurements (three are those of functionals that match molecular beams, one of them RPBE), the mean absolute error was 0.41 eV (46% of the mean size) in rev-vdW-DF2, 0.50 (55%) in r²SCAN+rVV10, 0.35 (39%) in optB88-vdW and 0.16 (18%) in RPBE. On average rev-vdW-DF2 put the 7 from the gas 0.56 eV (77%) too low, the 5 splittings on the surface 0.29 eV (31%) too low and the 3 recombinations 0.28 eV (22%) too high. In rev-vdW-DF2, 29 differences between them of over 0.2 eV (0.87 on average) were 58% off, and 86% had the right sign. So rev-vdW-DF2 missed our pass mark (0.2 eV and 25%, with differences under 50% off and 85% right in sign). RPBE met it. Trends between faces are barely tested. No measured case had a halogen, a precursor or a large ligand, or was on Mo or a silicide.", "In all 26 whole reactions that were checked against tabulated enthalpies (of metal halides, carbonyls and RuO₄), all four methods put the way from the gaseous precursor to the film too far uphill, by a mean 1.6 to 1.9 eV a molecule (47% to 57% of the mean size). Their spread doesn't show this error, and how it's shared among the steps is unknown.", "A random 162 steps were searched again on PET-MAD alone, about three times as hard and from another seed. In rev-vdW-DF2 its top was over 0.1 eV lower (about 14% of a typical barrier) in 24, and that much higher in 11. Only 10 of the lower ones were converged saddles that lead to the products, and those were at most 0.5 eV lower.", "As a test of the program alone, VASP made r²SCAN+rVV10 single points on the same structures for 1099 steps of smaller fragments without spin. Its barriers differed from our DFT code's by a mean 0.004 eV (0.6% of their mean size), and by at most 0.03."], "outcome": "The top is a saddle that was converged on DFT's forces, with a negative curvature along its mode. DFT relaxations from its two sides gave the structures before and after it. Those could stop at 0.05 eV/Å, so either may be a shelf and no true minimum.", "top_above_the_reactants_eV": {"rev-vdW-DF2": 0.19, "r²SCAN+rVV10": 0.35, "optB88-vdW": 0.14, "RPBE": 0.27, "range": "0.21 eV, 88% of their mean size (0.21 eV without RPBE)"}, "top_above_the_free_molecule_eV": {"rev-vdW-DF2": -3.53, "r²SCAN+rVV10": -3.54, "optB88-vdW": -3.5, "RPBE": -1.74, "range": "1.80 eV, 58% of their mean size (0.04 eV without RPBE)", "signs": "agree"}, "reaction_energy_eV": {"rev-vdW-DF2": -0.43, "r²SCAN+rVV10": -0.22, "optB88-vdW": -0.45, "RPBE": -0.31, "range": "0.23 eV, 65% of their mean size (0.23 eV without RPBE)", "signs": "agree"}, "rates": {"about": "By transition-state theory, at kT/h over the highest in free energy of the top and the two sides, with no tunnelling, diffusion or count of equivalent paths. Where two fragments meet, a constant is per site, and is to be multiplied by both coverages. The adsorbate's atoms vibrate harmonically on a rigid slab, with imaginary modes and those under 50 cm⁻¹ raised to that, which understates the entropy of what is loosely bound.", "°C": [200, 300, 400], "forward": {"rev-vdW-DF2_zero_point_change_to_the_top_eV": -0.01, "rev-vdW-DF2_prefactor_over_the_top_at_300_°C_per_s": "5.4e+12", "log10_rate_constant_per_s": {"rev-vdW-DF2": [10.9, 11.2, 11.5], "r²SCAN+rVV10": [9.1, 9.7, 10.2], "optB88-vdW": [11.3, 11.6, 11.8], "RPBE": [10.0, 10.5, 10.8], "range": [2.2, 1.9, 1.6], "range_without_RPBE": [2.2, 1.9, 1.6]}}, "backward": {"rev-vdW-DF2_zero_point_change_to_the_top_eV": 0.0, "rev-vdW-DF2_prefactor_over_the_top_at_300_°C_per_s": "3.4e+12", "log10_rate_constant_per_s": {"rev-vdW-DF2": [6.0, 7.1, 7.9], "r²SCAN+rVV10": [6.4, 7.5, 8.3], "optB88-vdW": [6.2, 7.3, 8.1], "RPBE": [6.4, 7.4, 8.2], "range": [0.4, 0.4, 0.4], "range_without_RPBE": [0.4, 0.4, 0.4]}}, "from_the_gas": {"about": "Of an ideal gas that is trapped at every collision, and then either leaves or takes this step, on 15 sites a nm².", "collisions_per_site_and_s_at_10_Pa": [4900.0, 4400.0, 4100.0], "log10_chance_per_collision": {"rev-vdW-DF2": [0.0, 0.0, 0.0], "r²SCAN+rVV10": [0.0, 0.0, 0.0], "optB88-vdW": [0.0, 0.0, 0.0], "RPBE": [0.0, 0.0, 0.0], "range": [0.0, 0.0, 0.0], "range_without_RPBE": [0.0, 0.0, 0.0]}}}, "in_rev-vdW-DF2": {"apart": {"MoCl5*": "Mo to 2 Mo and 2 Si; Cl to 1 Mo (×2); Cl to 1 Si (×2)", "MoCl4*": "Mo to 3 Mo and 1 Si; Cl to 1 Si (×2); Cl to 1 Mo (×2)", "Cl*": "Cl to 1 Mo and 1 Si"}, "along_the_path": {"before": {"eV_against_the_top_on_the_structures_mesh": -0.12, "parting_Mo1–Cl6_Å": 2.61, "bonded": "Mo to 2 Mo and 2 Si; Cl to 1 Mo (×2); Cl to 1 Mo and 1 Si; Cl to 1 Si"}, "top": {"eV_against_the_top_on_the_structures_mesh": 0.0, "parting_Mo1–Cl6_Å": 3.37, "bonded": "Mo to 2 Mo and 1 Si; Cl to 1 Mo (×2); Cl to 1 Mo and 1 Si; Cl to 1 Si"}, "after": {"eV_against_the_top_on_the_structures_mesh": -0.55, "parting_Mo1–Cl6_Å": 4.37, "bonded": "Mo to 2 Mo and 2 Si; Cl to 1 Mo (×2); Cl to 1 Si; Cl to 1 Mo and 1 Si"}}, "at_the_top": {"bonds_to_the_slab_Å": {"Mo1–Si(s)": [2.44], "Mo1–Mo(s)": [2.61, 3.11], "Cl3–Mo(s)": [2.53], "Cl4–Si(s)": [2.4], "Cl4–Mo(s)": [2.66], "Cl5–Mo(s)": [2.53], "Cl6–Si(s)": [2.14]}, "own_bonds_Å": {"Mo1–Cl2": 2.35, "Mo1–Cl3": 2.48, "Mo1–Cl4": 2.5, "Mo1–Cl5": 2.39}, "bader_charge_e": -1.68, "bader_charges_e": {"Mo1": 1.09, "Cl2": -0.5, "Cl3": -0.51, "Cl4": -0.55, "Cl5": -0.51, "Cl6": -0.71}, "work_function_eV": {"clean": 4.7, "with_it": 5.57}, "d_band_centre_of_the_bonded_atoms_when_clean_eV": -0.28, "largest_move_of_a_slab_atom_Å": 0.21, "wavenumbers_cm-1": "18 44 65 71 88 99 113 130 157 162 190 218 221 232 254 293 300 343", "structure_Å": "Mo1 0.00 0.00 1.74; Cl2 -0.18 -0.26 4.07; Cl3 -1.38 2.04 2.02; Cl4 -2.28 -1.04 1.75; Cl5 2.36 -0.15 2.04; Cl6 0.59 -3.29 2.21; Mo(s) -0.94 -0.86 -0.54; Mo(s) 2.14 -0.56 -0.45; Si(s) 0.68 1.52 -0.05; Mo(s) -1.80 2.22 -0.47; Si(s) -3.45 0.06 -0.03; Si(s) 0.59 -2.86 0.12"}}, "doubts": ["Some of these results are doubtful; see the notes after them."], "notes_on_the_results": {"doubts": ["On a rigid slab the saddle has no imaginary mode, so its lowest one is left out of the rates.", "On PET-MAD the molecule broke as it landed in 14 of 112 tries, so it probably also has a faster way to split than this one."]}, "run_times": ["a search for a fragment's poses with the learned potential PET-MAD (78 atoms): 893 s on 16 vCPUs (AMD EPYC).", "a search for a step's saddles with the learned potential PET-MAD (78 atoms): 878 s on 16 vCPUs (AMD EPYC).", "rev-vdW-DF2 search for a saddle and its ends in our DFT code, with the learned potential PET-MAD choosing the steps, 2 runs (78 atoms): 666 to 1,234 s each on 16 vCPUs (AMD EPYC).", "rev-vdW-DF2 relaxation of a slab in our DFT code (72 atoms): 31 s on 16 vCPUs (AMD EPYC).", "rev-vdW-DF2 single point on a slab in our DFT code, with a search for lower electronic states, 3 runs (72 to 78 atoms): 15 to 435 s each on 16 vCPUs (AMD EPYC).", "r²SCAN+rVV10 single point on a slab in our DFT code, with a search for lower electronic states, 2 runs (72 to 78 atoms): 108 to 159 s each on 16 vCPUs (AMD EPYC).", "optB88-vdW single point on a slab in our DFT code, with a search for lower electronic states, 2 runs (72 to 78 atoms): 43 to 60 s each on 16 vCPUs (AMD EPYC).", "RPBE single point on a slab in our DFT code, with a search for lower electronic states, 2 runs (72 to 78 atoms): 35 to 54 s each on 16 vCPUs (AMD EPYC).", "searches for saddles and their ends with a learned potential, and not DFT (78 atoms): 32 s on one shared H100.", "rev-vdW-DF2 force constants of an adsorbate by finite differences in our DFT code (78 atoms): 539 s on 16 vCPUs (AMD EPYC)."]}